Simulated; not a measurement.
{"formula": "BaVN3", "space_group": "P2_1/m", "property": "optical response and colour of a metal", "method": {"name": "r²SCAN", "program": "dft", "known_error": "In our tests on 21 metals, its reflectance near 633 nm missed the measured one by 4 percentage points in the median, but by 19 to 28 in copper, TiN and AuAl₂, and in an earlier test by 38 in VN."}, "notes": ["The spectrum is that of independent particles, without local fields or spin–orbit coupling. The free electrons' damping isn't calculated, but taken as 0.1 eV. The transitions between bands are smeared by 0.1 eV, and their lifetimes, which would smooth peaks and dips, are left out.", "A reflectance is a flat surface's at normal incidence, and the colour is that of its mirror reflection in daylight. They and ε are means over polarisations. The film is free-standing and has that mean ε, and the sunlight is AM1.5G. The sphere is far smaller than the wavelength, and a value for a range is a mean over photon energy. The dip is the lowest clear local minimum from 390 to 750 nm, and its place is only rough."], "caution": "The crystal's structure or ground state is in some doubt; see the notes after the results.", "values": {"unscreened_plasma_energy_of_free_electrons_eV": null, "polarisation_of_plasmon_and_onset": "none, as they are those of the mean ε", "lowest_plasmon_eV": null, "interband_onset_eV": null, "reflectance_percent": {"450 nm": 36, "550 nm": 31, "633 nm": 38, "650 nm": 40}, "permittivity_at_633_nm": {"ε1": 5.3, "ε2": 9.3}, "dip_in_reflectance": {"wavelength_nm": 570, "reflectance_percent": 31}, "interband_ε2": {"0.5 eV": 3.8, "0.75 eV": 5.0, "1 eV": 5.5, "1.25 eV": 7.7, "1.5 eV": 11, "2 eV": 8.5, "3 eV": 11, "5 eV": 4.1}, "colour_CIELAB": {"L*": 64, "a*": 6, "b*": -5, "C*": 8}, "sunlight_absorbed_by_an_opaque_piece_percent": 64, "daylight_through_a_10_nm_film_percent": 45, "width_of_hyperbolic_range_eV": 0.0, "absorption_of_a_small_sphere_in_water_um2_per_um3": {"400 to 700 nm": 13, "700 to 1350 nm": 3.3}, "mean_interband_ε2_from_800_to_2500_nm": 6.5}, "structure": {"cell": {"a": 4.131, "b": 5.817, "c": 6.45, "beta": 101.64}, "sites": [["Ba", "2e", 0.3925, 0.25, 0.7208], ["V", "2e", 0.08, 0.25, 0.1726], ["N", "2a", 0, 0, 0], ["N", "2e", 0.4914, 0.25, 0.3094], ["N", "2e", 0.8155, 0.25, 0.3792]], "relaxed_in": "r²SCAN", "starting_structure": "a calculated one from the Alexandria database"}, "ground_state": {"method": "r²SCAN", "program": "dft", "energy_above_hull_meV_per_atom": 28, "magnetic_order": "none"}, "notes_on_the_results": {"notes": ["In this method it is a semimetal, whose few free carriers depend on how the Fermi level is smeared. Their plasma energy comes out about 0.5 eV (0.8 along b, 0.5 at 22° from a and 0.2 at 10° from c), which is too rough to count as a value, and the plasmon gets none either.", "Up to 8 eV, the mean ε₂ of the transitions between bands has local peaks of 13 at 1.7 eV and 11 at 2.8 eV. It is already over 1 at 0.3 eV, the lowest energy that is looked at, so no onset is given.", "At 633 nm, depending on the polarisation, the reflectance runs from 36 to 41%, a contrast of 6 points by the unrounded values.", "Between 0.5 and 5 eV, a small sphere of it in water absorbs with its most prominent peak at 4.83 eV, where its cross-section for each volume is 64 μm² per μm³ and ε is −1.7 + 3.4i for the polarisation that absorbs most. The sphere's plasmon needs ε₁ near −3.5 and a small ε₂.", "From 2.80 eV to 5.24 eV, ε₁ is negative for one polarisation and positive for another. But to count as hyperbolic it has to be larger in size than ε₂ in both, and no such range is 0.05 eV wide. Within that stretch it comes nearest at 4.80 eV, where ε is −2.0 + 3.6i nearly perpendicular to the bc plane and 3.1 + 4.3i at 9° from c.", "The remaining notes are on the crystal's structure and ground state.", "The ground state's bands, in r²SCAN, touch or overlap only slightly, and that functional can close a real gap."]}, "run_times": {"this_property": ["r²SCAN single point with independent-particle optics (10 atoms, 440 k-points, 220-point k-mesh for the optics, 105 bands, k·p interpolation between the k-points): 22 s on 16 vCPUs (AMD EPYC)."]}}